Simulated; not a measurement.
{"formula": "Li3Ca2USe6", "space_group": "C2/m", "property": "orbital make-up of the electronic states", "method": {"name": "r²SCAN, with Löwdin's projections of the states", "program": "our DFT code", "known_error": "In our tests on 61 crystals, our DFT code and VASP agreed within 0.05 eV on a centre and 1 point on a share nine times in ten, but another choice of orbitals often changes a share by 10 to 60% of itself, and typically moves a centre by 0.1 eV, or by 0.3 for an early metal's d and 0.7 for a metal's p."}, "notes": ["Our DFT code projects the states on free atoms' orbitals, made orthogonal by Löwdin's method, and our own script averages over energy, so counts and shares are approximate.", "A shell's centre is the mean energy of the middle 80% of its filled states, over all its element's atoms, and its marks are the means around their 10% and 90% points. Its count includes its share of the bonds, so a formally empty shell has one too.", "Energies are from the valence-band top, and states are counted down to −12 eV, or −17 for U 6d and Se 4p. A shell may have gaps between its marks, so its centre is a mean and needn't be a level. Weight in a distant band can pull a mark far out, and the centre too.", "In reality the 5f states of U are much changed by spin–orbit coupling and by correlation, which are left out, so their figures are only a rough guide.", "The shares of the highest filled and the lowest empty state are means over any states that are degenerate with them. Those within 0.3 eV can differ, since a flatter band nearby can outweigh that state.", "The rest of the states lies in shells that aren't named, such as most elements' outer s, or in no orbital, as between the atoms. Most metals' empty p shells aren't projected on, so their neighbours' counts and shares take in part of that weight.", "The empty d shell of Ca is projected on for the shares, and not for the counts.", "The d shells of Ca and U are wide enough to take in part of the neighbours' states, so their weight in the filled states can be too high.", "These states are calculated without spin–orbit coupling, which would split Se 4p.", "The remaining notes are on the crystal's structure and ground state.", "A partly filled 5f shell has several states in r²SCAN, and a calculation can end in one that is up to 0.1 eV per atom above the lowest, with another gap and another ranking of the magnetic orders.", "The ground state's moments on uranium are the spins alone, without the orbital moments that spin–orbit coupling brings. The real moments on uranium, and their order, may be quite different, or they may vanish.", "r²SCAN puts the filled 5f levels of uranium too high and the empty ones too low, so the real gap may be much wider than r²SCAN's.", "With spin–orbit coupling a gap in r²SCAN is usually too narrow, so it needn't be nearer the real one than the gap without.", "r²SCAN can choose the wrong magnetic order, or give one to a crystal that really has none."], "caution": "The crystal's structure or ground state is in some doubt; see the notes after the results.", "values": {"filled_shells": {"U 6d": {"electrons_per_atom": 2.7, "centre_eV": null, "lower_mark_eV": null, "upper_mark_eV": -1.4}, "U 5f": {"electrons_per_atom": 2.8, "centre_eV": -0.56, "lower_mark_eV": -1.6, "upper_mark_eV": 0.0}, "Se 4p": {"electrons_per_atom": 4.9, "centre_eV": -1.53, "lower_mark_eV": -2.8, "upper_mark_eV": -0.5}}, "shares_within_0.3_eV_of_the_valence_band_top_percent": {"U 5f": 74, "Se 4p": 25, "Ca 3d": 1, "the rest": 1}, "shares_within_0.3_eV_of_the_conduction_band_bottom_percent": {"U 5f": 67, "Se 4p": 25, "Ca 3d": 3, "the rest": 4}, "shares_of_the_highest_filled_state_percent": {"U 5f": 98, "Se 4p": 2}, "shares_of_the_lowest_empty_state_percent": {"U 5f": 72, "Se 4p": 18, "Ca 3d": 5, "the rest": 5}}, "structure": {"cell": {"a": 7.102, "b": 12.372, "c": 6.859, "beta": 109.79}, "sites": [["Li", "2a", 0, 0, 0], ["Li", "4g", 0, 0.3479, 0], ["Ca", "4h", 0, 0.1683, 0.5], ["U", "2d", 0, 0.5, 0.5], ["Se", "4i", 0.2631, 0, 0.7463], ["Se", "8j", 0.2395, 0.3431, 0.7538]], "relaxed_in": "r²SCAN", "starting_structure": "a calculated one from the Alexandria database"}, "ground_state": {"method": "r²SCAN", "program": "our DFT code", "energy_above_hull_meV_per_atom": 0, "magnetic_order": "antiferromagnetic"}, "notes_on_the_results": {"notes": ["Part of U 6d lies far down, among the s bands, which pull its lower mark down to −11.7 eV, and can pull its centre too, which comes out at −3.65 eV, so neither is given as a value.", "The remaining notes are on the crystal's structure and ground state.", "The ground state's band edges weren't searched for again with spin–orbit coupling, so its gap with that may be too wide."]}, "run_times": {"this_property": ["Our DFT code, r²SCAN single point with density of states, 2 runs (24 atoms, 48 k-points, 405-point k-mesh for the density of states, spin-polarised): 2.5 to 2.7 min each on 16 vCPUs (Intel Xeon).", "Of these, the runs added for the analysis of the shells (methods run: r²SCAN) used 41 vCPU-minutes.", "Of these, the runs added for the analysis of the band edges (methods run: r²SCAN) used 44 vCPU-minutes.", "A calculation may also rest on runs that weren't added for it."]}}